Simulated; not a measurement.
{"formula": "La4FeO8", "space_group": "Cmmm", "property": "magnetic ordering temperature, exchange couplings and magnons", "method": {"name": "r²SCAN+U (U = 2.5 eV on Fe) fit to collinear orders' energies, with a classical Monte Carlo", "program": "The DFT code and UppASD 6.0.2", "known_error": "On oxides and fluorides with a U it was mostly too low, and came within a quarter of the measured ordering temperature for 7 of 9 in our first test but only 1 of 11 in a second, where it gave 0.1 to 2 times the measured one, and it was far too high for a ferromagnetic iodide."}, "notes": ["These values belong to the calculated collinear order, which may well not be the real one, and another order would have others.", "The couplings are from the energies of collinear orders, with the relaxed crystal held. 10 runs were made, in cells of up to 26 atoms. The k-meshes have 36 to 45 points.", "They are fitted to E = −Σ J e·e over pairs of unit vectors, so a positive J favours parallel spins. There are 5 couplings, out to 8.8 Å, which take in those of longer bonds. They have as many terms as there are energies, so nothing tests the fit.", "The model leaves out anisotropy, which can hold a collinear order against a small gain.", "The Curie–Weiss temperature is much rougher than an ordering temperature, and can have the wrong sign where couplings compete.", "A coupling's neighbours are the number of such pairs that an atom of its first site has, on average.", "With the same couplings, quantum spins S would have mean-field and Curie–Weiss temperatures (S + 1)/S times as large as these classical ones.", "With a U the couplings and magnons may still be too strong. Classical spins order too low, which can hide that in the temperature.", "The remaining notes are on the crystal's structure and ground state.", "In our tests on oxides, the gap in r²SCAN with a U missed measured ones by 0.5 eV on average, and was about as often too wide as too narrow.", "r²SCAN+U can choose the wrong magnetic order, or give one to a crystal that really has none."], "caution": "Some of these results are doubtful; see the notes after them.", "structure": {"cell": {"a": 5.289, "b": 12.988, "c": 5.312}, "sites": [["La", "4i", 0, 0.3638, 0], ["La", "4j", 0, 0.1373, 0.5], ["Fe", "2a", 0, 0, 0], ["O", "4i", 0, 0.1744, 0], ["O", "4j", 0, 0.3135, 0.5], ["O", "8o", 0.2431, 0, 0.2383]], "relaxed_in": "r²SCAN+U (U = 2.5 eV on Fe)", "starting_structure": "a calculated one from the Alexandria database"}, "values": {"neel_temperature_K": null, "mean_field_temperature_K": null, "curie_weiss_temperature_K": -42, "model_keeps_the_order": false, "magnon_bandwidth_meV": null, "mean_spins_with_what_they_induce_μB": {"Fe": 4.0}, "chief_couplings": [{"pair": "Fe–Fe", "distance_Å": 5.29, "neighbours": 2, "spins": "opposed", "J_meV": -1.76}, {"pair": "Fe–Fe", "distance_Å": 5.31, "neighbours": 2, "spins": "opposed", "J_meV": -1.37}, {"pair": "Fe–Fe", "distance_Å": 7.01, "neighbours": 4, "spins": "half opposed", "J_meV": -1.14}, {"pair": "Fe–Fe", "distance_Å": 7.5, "neighbours": 4, "spins": "parallel", "J_meV": -0.02}, {"pair": "Fe–Fe", "distance_Å": 8.8, "neighbours": 8, "spins": "half opposed", "J_meV": 0.0}]}, "ground_state": {"method": "r²SCAN+U", "program": "dft", "energy_above_hull_meV_per_atom": 82, "magnetic_order": "antiferromagnetic"}, "notes_on_the_results": {"notes": ["All of one atom's couplings add up to: Fe +6.21 meV. In such a sum each counts as positive where it favours this order. In the model, parallel spins lie 8.5 meV per spin above this order, with the structure held.", "Cooled in UppASD, the model ends in a spiral or canted state, 0.37 meV per spin below this order. That gain is 10.8% of the cooled state's energy. In that state the Fe–Fe pairs at 7.01 Å that are parallel in this order have a mean cosine of −0.31, and the Fe–Fe pairs at 7.01 Å that are opposed in this order have a mean cosine of −0.37.", "In a classical Monte Carlo (UppASD) the cooled state orders at 15 K, against 27 K in mean field. Since that state isn't the collinear order that was calculated, neither of its temperatures is given as a value."]}, "run_times": {"this_property": ["r²SCAN+U single point, 8 runs (26 atoms, spin-polarised): from 11 s (36 k-points) to 15 s (45 k-points) on 16 vCPUs (AMD EPYC), summing to 1.8 min.", "r²SCAN+U single point, 2 runs (26 atoms, 36 k-points, spin-polarised): 22 to 30 s each on 4 vCPUs (AMD EPYC).", "UppASD, classical Heisenberg Monte Carlo temperature scan with the model's ground state (2 spins and 20 couplings per cell, supercells of some thousands of spins): 32 s on 16 vCPUs (Intel Xeon).", "Together these used 40 vCPU-minutes."]}}